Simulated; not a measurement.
{"formula": "BaLa2ZnS5", "space_group": "I4/mcm", "property": "point defect", "of": {"defect": "Al on Zn's site"}, "method": {"name": "HSE06 supercell at one k-point, with the atoms held where r²SCAN left them after a search in PBEsol, and corrected for its size", "program": "VASP 6.6.1, with our DFT code for the band gap and the permittivities, and pydefect 0.10.1 for the correction", "known_error": "Twenty donors' levels were 0.13 eV from measured ones on average, but the eight deeper than 0.1 eV were 0.3 off and the worst 1.2."}, "notes": ["Charges from +1 to −1 were calculated, in a supercell of 72 atoms whose images lie 11.3 Å apart. There, at one mean-value k-point, away from Γ, VASP relaxed nine defect structures with PBEsol, and then, with r²SCAN, the best at each charge that the defect held. A relaxation stops, often at its first step in the second functional, once it is predicted to gain under 4 meV more in the first or 8 meV in the second, and that gain is counted. One that runs out of steps may have up to 50 meV left. The size correction (after Kumagai and Oba) uses a static permittivity of 20 to 22 by axis.", "The remaining notes are on the crystal's structure and ground state.", "The gap in r²SCAN is typically 20 to 30% too narrow, by our tests."], "caution": "Some of these results are doubtful; see the notes after them.", "values": {"stable_charges": null, "transition_levels": null}, "structure": {"cell": {"a": 8.009, "c": 13.671}, "sites": [["Ba", "4a", 0, 0, 0.25], ["La", "8h", 0.1632, 0.6632, 0], ["Zn", "4b", 0, 0.5, 0.25], ["S", "4c", 0, 0, 0], ["S", "16l", 0.1495, 0.6495, 0.3633]], "relaxed_in": "r²SCAN", "starting_structure": "a measured one from the Crystallography Open Database"}, "ground_state": {"method": "r²SCAN", "program": "our DFT code", "energy_above_hull_meV_per_atom": 0, "magnetic_order": "none"}, "notes_on_the_results": {"notes": ["VASP then ran HSE06 on two of the defect's structures and on the perfect cell, with the atoms held. Those are the states that were stable in r²SCAN or might become so, and the hybrid hasn't tested any other charge. The valence-band top is the perfect cell's highest level, moved by r²SCAN's step from its k-point to the true top, and the gap of 2.3 eV is HSE06's by our DFT code.", "Its levels in HSE06 aren't settled, since not every run finished soundly.", "Counting from the valence-band top, the study from r²SCAN's energies, in the same gap, has (+1/0) shallow, about 0.017 eV from the conduction-band bottom by a hydrogen-like model.", "These further numbers aren't settled. HSE06 has only a state at a charge of +1, and so no level."]}, "run_times": {"this_property": ["Our DFT code, r²SCAN single point (18 atoms, 3×3×3 k-mesh): 11 s on 4 vCPUs (AMD EPYC).", "Our DFT code, HSE06 single point with band energies (18 atoms, 3×3×3 k-mesh, bands at 1 k-point): 1.8 min on 16 vCPUs (AMD EPYC).", "Our DFT code, r²SCAN single point with band energies (18 atoms, 75 k-points, bands at 4 k-points): 19 s on 4 vCPUs (AMD EPYC).", "Our DFT code, r²SCAN DFPT Γ-point phonons, permittivity and Born charges with their ground state (18 atoms, 32 k-points, further k-points of its own for the field's response): 43 s on 16 vCPUs (AMD EPYC).", "pydefect, finite-size charge corrections, 10 runs: 2 to 6 s each on 4 vCPUs, summing to 32 s.", "Its runs, timed or not, include those on the perfect crystal, and the semilocal search for the defect's structures."]}}